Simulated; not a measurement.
{"formula": "V4OF11", "space_group": "P1", "property": "electric field gradients and quadrupole couplings", "method": {"name": "r²SCAN+U (U = 1 eV on V)", "program": "dft", "known_error": "In our tests on 74 crystals, none a known magnet or with a U, 83 quadrupole couplings lay typically 10% from the measured ones, but small ones can be far off, and in four salts with nearly degenerate d orbitals Fe's Mössbauer splittings were mostly 1.6 to 3 times too large."}, "notes": ["The gradients are for atoms at rest. Vzz is the tensor's principal value of largest size. A coupling is the size of eQVzz/h, for the isotope's tabulated quadrupole moment Q (Stone, IAEA, INDC(NDS)-0833, 2021). A site's number counts its element's sites in the structure's order.", "The gradients are those of the magnetic state, whose order, uneven filling of the orbitals or slight distortion can give a site a gradient or an asymmetry that the structure's symmetry forbids. Where it makes a site's atoms differ, the largest is given. An NQR line leaves out the hyperfine field of that order, which would split it.", "The remaining notes are on the crystal's structure and ground state.", "In our tests on five chlorides and bromides, the gap in r²SCAN with a U was up to 1.5 eV too narrow. We have tested no fluoride, whose gap may be several eV too narrow.", "r²SCAN+U can choose the wrong magnetic order, or give one to a crystal that really has none."], "caution": "The crystal's structure or ground state is in some doubt; see the notes after the results.", "values": {"sites": {"V1": {"Vzz_1e21_V_per_m2": -0.8, "asymmetry": 0.62, "Vzz_axis": "at 74° to its shortest bond (to O)", "isotope": "51V", "quadrupole_coupling_size_MHz": 1.01, "highest_NQR_line_MHz": 0.208}, "V2": {"Vzz_1e21_V_per_m2": -10.8, "asymmetry": 0.09, "Vzz_axis": "along its bonds to F and O", "isotope": "51V", "quadrupole_coupling_size_MHz": 13.6, "highest_NQR_line_MHz": 2.9}, "V3": {"Vzz_1e21_V_per_m2": -9.06, "asymmetry": 0.06, "Vzz_axis": "towards a neighbouring F", "isotope": "51V", "quadrupole_coupling_size_MHz": 11.4, "highest_NQR_line_MHz": 2.44}, "V4": {"Vzz_1e21_V_per_m2": -8.72, "asymmetry": 0.15, "Vzz_axis": "at 80° to its shortest bond (to F)", "isotope": "51V", "quadrupole_coupling_size_MHz": 11.0, "highest_NQR_line_MHz": 2.34}, "O": {"Vzz_1e21_V_per_m2": 0.46, "asymmetry": 0.53, "isotope": "17O", "quadrupole_coupling_size_MHz": 0.284, "highest_NQR_line_MHz": 0.081}, "F1": {"Vzz_1e21_V_per_m2": 9.97, "asymmetry": 0.23}, "F2": {"Vzz_1e21_V_per_m2": 11.3, "asymmetry": 0.29}, "F3": {"Vzz_1e21_V_per_m2": 10.5, "asymmetry": 0.42}, "F4": {"Vzz_1e21_V_per_m2": 10.9, "asymmetry": 0.28}, "F5": {"Vzz_1e21_V_per_m2": 10.1, "asymmetry": 0.34}, "F6": {"Vzz_1e21_V_per_m2": 11.1, "asymmetry": 0.28}, "F7": {"Vzz_1e21_V_per_m2": 9.85, "asymmetry": 0.2}, "F8": {"Vzz_1e21_V_per_m2": 9.82, "asymmetry": 0.14}, "F9": {"Vzz_1e21_V_per_m2": 10.1, "asymmetry": 0.23}, "F10": {"Vzz_1e21_V_per_m2": 9.27, "asymmetry": 0.34}, "F11": {"Vzz_1e21_V_per_m2": 10.1, "asymmetry": 0.1}}}, "structure": {"cell": {"a": 5.091, "b": 5.315, "c": 8.866, "alpha": 73.92, "beta": 90.13, "gamma": 61.97}, "sites": [["V", "1a", 0, 0, 0], ["V", "1a", 0.2309, 0.4731, 0.7569], ["V", "1a", 0.4855, 0.9817, 0.499], ["V", "1a", 0.739, 0.4852, 0.2492], ["O", "1a", 0.1377, 0.2233, 0.9256], ["F", "1a", 0.1796, 0.2208, 0.3182], ["F", "1a", 0.2154, 0.7208, 0.8818], ["F", "1a", 0.2434, 0.2377, 0.6271], ["F", "1a", 0.2955, 0.7344, 0.1842], ["F", "1a", 0.3201, 0.724, 0.5735], ["F", "1a", 0.6537, 0.2205, 0.8275], ["F", "1a", 0.6703, 0.2296, 0.4288], ["F", "1a", 0.7368, 0.7207, 0.376], ["F", "1a", 0.7437, 0.2311, 0.128], ["F", "1a", 0.8066, 0.7365, 0.0716], ["F", "1a", 0.8075, 0.7402, 0.6792]], "relaxed_in": "r²SCAN+U (U = 1 eV on V)", "starting_structure": "a calculated one from the Materials Project"}, "ground_state": {"method": "r²SCAN+U", "program": "dft", "energy_above_hull_meV_per_atom": 0, "magnetic_order": "ferromagnetic"}, "notes_on_the_results": {"notes": ["By Löwdin's projections, V2's d orbitals hold 3.06 electrons, and dxy + dx²−y² − (dxz + dyz)/2 − dz² is −0.74, with z along the axis of Vzz; V3's d orbitals hold 3.05 electrons, and dxy + dx²−y² − (dxz + dyz)/2 − dz² is −0.71, with z along the axis of Vzz; V4's d orbitals hold 3.04 electrons, and dxy + dx²−y² − (dxz + dyz)/2 − dz² is −0.68, with z along the axis of Vzz. These counts move charge from anions to cations, so they compare only between sites with like neighbours, and to about 0.03 electron. A positive imbalance makes Vzz more positive, but uneven p orbitals, which aren't counted, often outweigh it.", "The remaining notes are on the crystal's structure and ground state.", "The electrons with a U may settle in several states, and this is the lowest that a search found in this cell."]}, "run_times": {"this_property": ["r²SCAN+U single point with electric field gradients (16 atoms, 224 k-points, spin-polarised): 92 s on 16 vCPUs (AMD EPYC).", "r²SCAN+U single point (16 atoms, 224 k-points, spin-polarised): 1.9 min on 16 vCPUs (AMD EPYC).", "Together these used 55 vCPU-minutes."]}}